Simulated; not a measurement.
{"formula": "SrPbF4", "space_group": "P4/mmm", "property": "effective masses", "method": {"name": "r²SCAN without spin–orbit coupling or phonons, as the bare bands' conductivity masses, averaged over each edge's carriers at 300 K", "program": "The DFT code and BoltzTraP2 26.3.1"}, "notes": ["A carrier's mass is the harmonic mean over directions.", "The distance to the next band is the least at one k-point, among the states within 0.1 eV of the edge.", "Spin–orbit coupling on its heavy atoms can change the masses markedly.", "The remaining notes are on the crystal's structure and ground state.", "Without spin–orbit coupling, the gap in r²SCAN of a halide of Tl or Pb is typically about 10% too narrow.", "With spin–orbit coupling a gap in r²SCAN is usually too narrow, so it needn't be nearer the real one than the gap without."], "caution": "Some of these results are doubtful; see the notes after them.", "values": {"electron_mass_mₑ": 0.52, "electron_masses_by_direction_mₑ": {"in the ab plane": 0.52, "along c": 0.51}, "electron_density_of_states_mass_mₑ": 0.51, "effective_density_of_conduction_states_at_300_K_per_cm3": 9.2e+18, "conduction_bottom_at": "Z", "distance_to_the_next_conduction_band_eV": 2.79, "hole_mass_mₑ": 3.5, "hole_masses_by_direction_mₑ": {"in the ab plane": 5.2, "along c": 2.1}, "hole_density_of_states_mass_mₑ": 8.3, "effective_density_of_valence_states_at_300_K_per_cm3": 6e+20, "valence_top_at": "A", "distance_to_the_next_valence_band_eV": 1.58}, "structure": {"cell": {"a": 4.138, "c": 5.864}, "sites": [["Sr", "1a", 0, 0, 0], ["Pb", "1d", 0.5, 0.5, 0.5], ["F", "4i", 0, 0.5, 0.2442]], "relaxed_in": "r²SCAN", "starting_structure": "a calculated one from the Open Quantum Materials Database"}, "ground_state": {"method": "r²SCAN", "program": "dft", "energy_above_hull_meV_per_atom": 0, "magnetic_order": "none"}, "notes_on_the_results": {"on_the_method": {"known_error": "We have no test on bands as narrow as its holes', whose masses depend strongly on the functional, and whose real carriers often hop as small polarons."}}, "run_times": {"this_property": ["r²SCAN single point with band energies, 5 runs (6 atoms, 96 k-points): from 8 s (bands at 60 k-points) to 18 s (bands at 320 k-points) on 4 vCPUs (Intel Xeon), summing to 66 s.", "BoltzTraP2, band interpolation and Boltzmann transport (6 atoms, 2 bands, 478 irreducible k-points): 6 s on 4 vCPUs (AMD EPYC).", "Together these used 4.8 vCPU-minutes."]}}